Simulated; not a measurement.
{"formula": "SrCaCuO3", "space_group": "Imm2", "property": "band gap and magnetic moments under pressure", "method": {"name": "r²SCAN, from cells of slightly less and more volume with the shape and atoms relaxed, at 0 K", "program": "dft", "known_error": "In our tests of r²SCAN on nine mostly stiff crystals without moments, the gap's dE/d ln V was on average 1.0 eV from the measured one and its dE/dP 7 meV per GPa, though a soft crystal's error per GPa can be many times that, and those tests say nothing of a magnet's slopes."}, "notes": ["The remaining notes are on the crystal's structure and ground state.", "r²SCAN can choose the wrong magnetic order, or give one to a crystal that really has none."], "caution": "Some of these results are doubtful; see the notes after them.", "structure": {"cell": {"a": 3.383, "b": 3.858, "c": 12.383}, "sites": [["Sr", "2a", 0, 0, 0], ["Ca", "2a", 0, 0, 0.2963], ["Cu", "2a", 0, 0, 0.6493], ["O", "2a", 0, 0, 0.4892], ["O", "2a", 0, 0, 0.8042], ["O", "2b", 0, 0.5, 0.6551]], "relaxed_in": "r²SCAN", "starting_structure": "a calculated one from the Materials Project"}, "values": {"gap_slope_with_pressure_meV_per_GPa": 0.7, "gap_slope_with_log_volume_eV": -0.08, "least_direct_gap_slope_with_log_volume_eV": -0.18, "log_moment_slope_with_log_volume": 0.15, "hydrostatic_bulk_modulus_GPa": 112}, "ground_state": {"method": "r²SCAN", "program": "dft", "energy_above_hull_meV_per_atom": 20, "band_gap_eV": 1.13, "magnetic_order": "antiferromagnetic"}, "notes_on_the_results": {"notes": ["With 2% less and more volume (steps of 0.02 in ln V), and the shape and atoms relaxed, in the same magnetic order, the pressure changes by +2.34 and −2.15 GPa, which is a bulk modulus of 112 GPa. Each 1% of volume changes a by 0.49%, b by 0.27% and c by 0.24%.", "The r²SCAN gap changes by +1 meV when squeezed and by −2 meV when stretched, so dE/d ln V is −0.08 eV and dE/dP is 0.7 meV per GPa.", "The least direct gap changes by +3 meV when squeezed and by −4 meV when stretched, so its dE/d ln V is −0.18 eV and its dE/dP is 1.6 meV per GPa.", "The integral of the spin density's size, which is 0.13 μB per atom, changes by −0.31% when squeezed and by +0.28% when stretched, so d ln m/d ln V is 0.15.", "A slope of under 1 eV in the volume is within the method's error, so even its sign is unsure.", "The remaining notes are on the crystal's structure and ground state.", "Without a U, the gap in r²SCAN of a compound with moments on an open d shell can be several times too narrow."]}, "run_times": {"this_property": ["r²SCAN relaxation in a fixed cell, 7 runs (12 atoms, 256 k-points, spin-polarised): from 16 s (1 step) to 37 s (4 steps) on 16 vCPUs (AMD EPYC), summing to 2.8 min.", "r²SCAN single point with band energies, 3 runs (12 atoms, 256 k-points, spin-polarised): from 20 s to 26 s (both of those: bands at 67 k-points) on 16 vCPUs (AMD EPYC), summing to 72 s.", "Together these used 64 vCPU-minutes."]}}